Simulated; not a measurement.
{"formula": "NaVI4", "space_group": "P-1", "property": "relaxed structure and formation energy", "method": {"name": "r²SCAN+U+rVV10 (U = 1 eV on V)", "program": "our DFT code", "known_error": "On oxides and halides with a U in our tests, it missed measured formation enthalpies by 0.03 eV per atom and volumes by 2% on average. Its competing phases and elements may have used any of our builds. Put on one zero, their energies agreed within 0.13 meV per atom in nine of ten, but about one magnetic run in fifty ended in another state."}, "notes": ["A learned potential took the relaxation's first steps, and DFT finished it. No distortion of lower symmetry was looked for, except any that an order of spins or orbitals brings, so the crystal may be unstable against one.", "The values with spin–orbit coupling rest on a further run, with no atom moved and the spins started along c. All the others leave it out. In our tests on six compounds, our DFT code and VASP differed by 0.01 eV per atom on average in the coupling's effect on the formation energy.", "The hull is built from a list of measured and predicted phases of these elements, in the same method. Most of those were relaxed by a learned potential and then loosely by DFT, which in a few left the potential's cell as it was.", "The energies of the metals with a U, and of O₂, F₂ and Cl₂, each have a shift that is fitted to measured formation enthalpies.", "A label such as I1 counts that element's sites, in the structure's order.", "The formation energy is relative to bcc Na, V's fitted energy and solid I₂.", "Our list of phases has no other structure of this formula, so none was compared.", "In our tests on five chlorides and bromides, the gap in r²SCAN with a U was up to 1.5 eV too narrow.", "With spin–orbit coupling a gap in r²SCAN+U+rVV10 is usually too narrow, so it needn't be nearer the real one than the gap without.", "r²SCAN+U+rVV10 can choose the wrong magnetic order, or give one to a crystal that really has none.", "With a U, an order of the d orbitals can distort a crystal far more than it really does."], "caution": "Some of these results are doubtful; see the notes after them.", "structure": {"cell": {"a": 4.103, "b": 6.697, "c": 7.598, "alpha": 87.46, "beta": 89.98, "gamma": 89.01}, "sites": [["Na", "1a", 0, 0, 0], ["V", "1f", 0.5, 0, 0.5], ["I", "2i", 0.0007, 0.2358, 0.6395], ["I", "2i", 0.4921, 0.2539, 0.2031]], "relaxed_in": "r²SCAN+U+rVV10 (U = 1 eV on V)", "before_relaxation": {"source": "a calculated one from the Alexandria database", "space_group": "P2/m", "cell": {"a": 7.214, "b": 4.133, "c": 7.842, "beta": 93.33}, "sites": [["Na", "1a", 0, 0, 0], ["V", "1f", 0, 0.5, 0.5], ["I", "2m", 0.2182, 0, 0.3711], ["I", "2n", 0.2314, 0.5, 0.7921]]}}, "values": {"formation_energy_eV_per_atom": -0.84, "energy_above_hull_meV_per_atom": 40, "band_gap_eV": 0.59, "gap_is_direct": false, "least_direct_gap_eV": 0.86, "density_g_per_cm3": 4.63, "volume_Å3_per_atom": 34.75, "magnetic_order": "ferromagnetic", "kind_of_order_is_decided_in_this_method": false, "net_moment_μB_per_formula_unit": 2.0, "formation_energy_with_spin_orbit_eV_per_atom": -0.826, "band_gap_with_spin_orbit_eV": 0.33, "dimensions_of_bonding": 2, "is_polar": false, "nearest_neighbours_Å": {"V–I": 2.76, "Na–I": 3.1}, "neighbours": {"Na": "6 I (2 at 3.10, 2 at 3.11 and 2 at 3.12 Å) [NaI₆ octahedron, angles 80 to 100°]", "V": "6 I (2 at 2.76, 2 at 2.80 and 2 at 2.85 Å) [VI₆ octahedron, angles 87 to 93°]", "I1": "2 V at 2.80 and 2.85 Å and 1 Na at 3.10 Å", "I2": "1 V at 2.76 Å and 2 Na at 3.11 and 3.12 Å"}, "lowest_mixture_of_other_formulas": [{"formula": "VI3", "space_group": "P-1", "share_of_atoms": 0.667, "formation_energy_eV_per_atom": -0.585, "structure_is_by_analogy": true}, {"formula": "NaI", "space_group": "Fm-3m", "share_of_atoms": 0.333, "formation_energy_eV_per_atom": -1.472, "structure_is_from": "the Materials Project"}], "energy_above_that_mixture_meV_per_atom": 40}, "notes_on_the_results": {"notes": ["The crystal's relaxation began in space group P2/m with 6 atoms in the primitive cell, and didn't keep that symmetry.", "Through its 6 I, Na shares edges with 2 Na and 4 V. Through its 6 I, V shares edges with 4 Na and 2 V.", "The strongest bonds, judged by their lengths, form layers, and the shortest contact between those is I–I at 4.04 Å.", "The magnetic order is undecided, since the lowest states are too close to rank with confidence.", "Occupations of the d shells' natural orbitals, out of 1 for each spin, with U = 1 eV on V: V, majority 1.00, 0.99, 0.44, 0.29, 0.19 and minority 0.25, 0.21, 0.08, 0.05, 0.04.", "The electrons with a U may settle in several states, and this is the lowest that a search found in this cell. The orbitals with a U have less symmetry than the starting structure, and the atoms were free to follow.", "The band gap is indirect, from the zone-boundary point k = (0, 0, 0.5) to a point near k = (0.34, 0.38, 0.36). Both edges of the gap belong to the majority spin. The least direct gap within one spin lies at the zone-boundary point k = (0, 0, 0.5). Here k is in the reciprocal axes of the conventional cell."]}, "run_times": {"relaxation_and_ground_state": ["The learned potential PET-OMat, first guess at the structure, which DFT may not use (6 atoms): 7 s on 4 vCPUs (Intel Xeon).", "Our DFT code, r²SCAN+U+rVV10 single point, 14 runs (6 atoms): from 8 s (60 k-points, light settings) to 54 s (96 k-points, spin-polarised, light settings) on 4 vCPUs (Intel Xeon), summing to 6.2 min.", "Our DFT code, r²SCAN+U+rVV10 single point, 12 runs (spin-polarised): from 9 s (12 atoms, 32 k-points, light settings) to 32 s (6 atoms, 192 k-points) on 16 vCPUs (Intel Xeon), summing to 3.0 min.", "Our DFT code, r²SCAN+U+rVV10 search for the lowest filling of the orbitals, 3 runs (6 atoms, 12 k-points, spin-polarised, light settings): 28 s to 4.0 min each on 4 vCPUs (Intel Xeon), summing to 7.8 min.", "Our DFT code, r²SCAN+U+rVV10 relaxation, 5 runs (spin-polarised): from 20 s (6 atoms, 90 k-points, 4 steps) to 39 s (6 atoms, 80 k-points, 8 steps) on 16 vCPUs (Intel Xeon), summing to 2.4 min.", "Our DFT code, r²SCAN+U+rVV10 single point with band energies, 4 runs (6 atoms, spin-polarised): from 11 s (60 k-points, bands at 18 k-points) to 29 s (192 k-points, bands at 15 k-points) on 16 vCPUs (Intel Xeon), summing to 81 s.", "Our DFT code, r²SCAN+U+rVV10+SOC single point with band energies, 2 runs (6 atoms, 60 k-points): 30 s (bands at 18 k-points) and 32 s (with a search for the band edges over many further k-points) on 16 vCPUs (Intel Xeon).", "Together these used 3.0 vCPU-hours."]}}